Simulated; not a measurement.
{"formula": "CaNi6Zn6", "space_group": "Immm", "property": "relaxed structure and formation energy", "method": {"name": "r²SCAN", "program": "dft", "known_error": "On alloys and other crystals with few anions or none in our tests, it missed measured formation enthalpies by 0.05 eV per atom and volumes by 1.5% on average. Its competing phases and elements may have used any of our builds. Put on one zero, their energies agreed within 0.13 meV per atom in nine of ten, but about one magnetic run in fifty ended in another state."}, "notes": ["A learned potential took the relaxation's first steps, and DFT finished it. No distortion of lower symmetry was looked for, except any that an order of spins or orbitals brings, so the crystal may be unstable against one.", "The hull is built from a list of measured and predicted phases of these elements, in the same method. Most of those were relaxed by a learned potential and then loosely by DFT, which in a few left the potential's cell as it was.", "In our tests the cohesive energies of 22 transition metals missed by 0.4 eV per atom on average, and a compound carries its elements' errors in proportion.", "The states at the Fermi level are averaged over about 0.1 eV.", "A label such as Ni1 counts that element's sites, in the structure's order.", "The formation energy is relative to fcc Ca, ferromagnetic fcc Ni and hcp Zn.", "Our list of phases has no other structure of this formula, so none was compared."], "values": {"formation_energy_eV_per_atom": -0.227, "energy_above_hull_meV_per_atom": 39, "cohesive_energy_eV_per_atom": 3.21, "band_gap_eV": 0.0, "states_at_fermi_level_per_eV_per_atom": 0.51, "unenhanced_sommerfeld_coefficient_mJ_per_K2_per_mol_of_atoms": 1.2, "density_g_per_cm3": 7.6, "volume_Å3_per_atom": 13.19, "magnetic_order": "none", "dimensions_of_bonding": 3, "is_polar": false, "nearest_neighbours_Å": {"Ni–Zn": 2.43, "Ni–Ni": 2.46, "Ca–Zn": 2.8}, "neighbours": {"Ca": "8 Zn (2 at 2.80, 2 at 2.97 and 4 at 2.99 Å) and 12 Ni (4 at 3.13 and 8 at 3.20 Å)", "Ni1": "4 Ni at 2.46 Å, 6 Zn (2 at 2.51, 2 at 2.58 and 2 at 2.60 Å) and 2 Ca at 3.13 Å [distorted icosahedron]", "Ni2": "6 Zn (2 at 2.43, 2 at 2.54 and 2 at 2.57 Å), 4 Ni at 2.46 Å and 2 Ca at 3.20 Å [icosahedron]", "Zn1": "6 Ni (4 at 2.57 and 2 at 2.60 Å), 7 Zn (1 at 2.61, 2 at 2.87 and 4 at 3.06 Å) and 1 Ca at 2.80 Å", "Zn2": "6 Ni (2 at 2.51 and 4 at 2.54 Å), 7 Zn (1 at 2.56, 2 at 2.77 and 4 at 3.06 Å) and 1 Ca at 2.97 Å", "Zn3": "6 Ni (4 at 2.43 and 2 at 2.58 Å), 4 Zn (2 at 2.77 and 2 at 2.87 Å) and 2 Ca at 2.99 Å"}, "lowest_mixture_of_other_formulas": [{"formula": "NiZn", "space_group": "P4/mmm", "share_of_atoms": 0.538, "formation_energy_eV_per_atom": -0.254, "structure_is_from": "the Materials Project"}, {"formula": "CaNi2Zn3", "space_group": "P6/mmm", "share_of_atoms": 0.231, "formation_energy_eV_per_atom": -0.31, "structure_is_from": "the Materials Project"}, {"formula": "CaNi3Zn2", "space_group": "P6/mmm", "share_of_atoms": 0.231, "formation_energy_eV_per_atom": -0.251, "structure_is_from": "OQMD"}], "energy_above_that_mixture_meV_per_atom": 39}, "structure": {"cell": {"a": 4.913, "b": 8.21, "c": 8.503}, "sites": [["Ca", "2a", 0, 0, 0], ["Ni", "4h", 0, 0.2637, 0.5], ["Ni", "8k", 0.25, 0.25, 0.25], ["Zn", "4g", 0, 0.3408, 0], ["Zn", "4i", 0, 0, 0.3495], ["Zn", "4j", 0.5, 0, 0.1999]], "relaxed_in": "r²SCAN", "before_relaxation": {"source": "a calculated one from the Alexandria database", "space_group": "Immm", "cell": {"a": 4.97, "b": 8.344, "c": 8.63}, "sites": [["Ca", "2a", 0, 0, 0], ["Ni", "4h", 0, 0.2635, 0.5], ["Ni", "8k", 0.25, 0.25, 0.25], ["Zn", "4g", 0, 0.3408, 0], ["Zn", "4i", 0, 0, 0.349], ["Zn", "4j", 0.5, 0, 0.1967]]}}, "notes_on_the_results": {"notes": ["The relaxed crystal is itself among the listed phases, one from Alexandria.", "No lower state came from starting with parallel or opposed spins."]}, "run_times": {"relaxation_and_ground_state": ["The learned potential PET-OMat, first guess at the structure, which DFT may not use (13 atoms): 14 s on 4 vCPUs (AMD EPYC).", "r²SCAN single point, 6 runs (13 atoms): from 13 s (180 k-points, light settings) to 26 s (180 k-points, spin-polarised, light settings) on 4 vCPUs (AMD EPYC), summing to 2.1 min.", "r²SCAN single point, 5 runs: from 12 s (13 atoms, 540 k-points) to 30 s (13 atoms, 180 k-points, spin-polarised, light settings) on 16 vCPUs (AMD EPYC), summing to 93 s.", "r²SCAN relaxation, 2 runs (13 atoms): 12 s (256 k-points, 5 steps) and 20 s (540 k-points, 4 steps) on 16 vCPUs (AMD EPYC).", "r²SCAN single point with band energies (13 atoms, 256 k-points, bands at 228 k-points): 22 s on 16 vCPUs (AMD EPYC).", "Together these used 48 vCPU-minutes."]}}